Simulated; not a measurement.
{"formula": "BaZn3(CO3)4", "space_group": "R32", "property": "elastic stiffness", "method": {"name": "r²SCAN, from the stresses under strains of about 1% with the atoms relaxed, at 0 K", "program": "dft", "known_error": "In our tests of r²SCAN on semiconductors and insulators without moments, the bulk modulus was typically 6% from the measured one (167 crystals), and the shear modulus 4%, mostly too high (57)."}, "notes": ["The constants are the independent ones, in Voigt's notation, with x along a and y in the plane of a and b.", "The first three moduli are a polycrystal's, as Hill's means of Reuss's and Voigt's bounds, and they give the sound speeds and the Debye temperature. The hydrostatic bulk modulus is a single crystal's, in the limit of zero pressure. The minimum conductivity is Cahill's estimate of what vibrations alone would carry in the same solid fully disordered, at high temperature, and isn't the crystal's.", "An elastically stable crystal can still have unstable vibrations.", "The remaining notes are on the crystal's structure and ground state.", "The gap in r²SCAN is typically 20 to 30% too narrow, by our tests."], "structure": {"cell": {"a": 9.662, "c": 8.147}, "sites": [["Ba", "3a", 0, 0, 0], ["Zn", "9d", 0.5454, 0, 0], ["C", "3b", 0, 0, 0.5], ["C", "9e", 0.4519, 0, 0.5], ["O", "9e", 0.5874, 0, 0.5], ["O", "9e", 0.8661, 0, 0.5], ["O", "18f", 0.0093, 0.2131, 0.1995]], "relaxed_in": "r²SCAN", "starting_structure": "a calculated one from the Alexandria database"}, "values": {"bulk_modulus_GPa": 110, "shear_modulus_GPa": 27.7, "young_modulus_GPa": 76.6, "poisson_ratio": 0.38, "elastically_stable": true, "elastic_constants_GPa": {"C11": 183, "C12": 127, "C13": 77.6, "C33": 116, "C44": 24.5, "C14": 4.9}, "density_g_per_cm3": 4.34, "hydrostatic_bulk_modulus_GPa": 103, "bulk_modulus_bounds_GPa": [103, 116], "shear_modulus_bounds_GPa": [26.7, 28.7], "universal_anisotropy_index": 0.51, "bulk_over_shear_modulus": 3.96, "young_moduli_along_x_y_z_GPa": [85.5, 85.5, 77.2], "linear_compressibilities_along_x_y_z_per_TPa": [1.61, 1.61, 6.46], "longitudinal_sound_speed_km_per_s": 5.81, "transverse_sound_speed_km_per_s": 2.53, "mean_sound_speed_km_per_s": 2.85, "debye_temperature_K": 382, "minimum_lattice_thermal_conductivity_W_per_m_K": 1.2}, "ground_state": {"method": "r²SCAN", "program": "dft", "energy_above_hull_meV_per_atom": 55, "magnetic_order": "none"}, "run_times": {"this_property": ["r²SCAN relaxation in a fixed cell for the elastic constants, 5 runs (20 atoms, 100 k-points): from 8 s (3 steps) to 27 s (6 steps) on 16 vCPUs (AMD EPYC), summing to 1.7 min."]}}